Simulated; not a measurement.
{"step": "SiCl2N(CH3)2* → N(CH3)2* + SiCl2*", "face": "Ti₅Si₃(0001)", "about": "Part of a network of reactions for the thermal atomic layer deposition of Ti5Si3 on itself. The slab was cut from the crystal at rev-vdW-DF2's lattice (a = 7.444, c = 5.105 Å), and is 7.7 Å thick, with its lowest 53% of atoms held and Si and Ti outermost. In rev-vdW-DF2 it had the lowest surface energy of 13 endings of 3 low-index faces that aren't polar, each in its smallest cell, at chemical potentials midway between those of the film's equilibria with its two neighbouring solids. It's a magnet in rev-vdW-DF2, with up to 0.3 μB on an atom, and the learned potentials that proposed its structures take no spin. In rev-vdW-DF2's tests of this slab with Cl, CO and an adatom, a finer k-mesh than the energies' moved an energy of adsorption by up to 0.005 eV (0.2%), and more held layers by 0.08 eV (3.8%), where the percentages are of those energies' mean size. The moments lie in the slab's held underside, and the calculated crystal has none. They vary by a few μB a cell with the method and the k-mesh, at little cost in energy. r²SCAN+rVV10 would make the clean slab a stronger magnet, and 10 meV an atom lower than without spin, but that state isn't used.", "method": "Plane-wave PAW DFT in our DFT code. rev-vdW-DF2 made the structures and vibrations, from starts that learned potentials proposed, and r²SCAN+rVV10, optB88-vdW and RPBE are single points on those structures. optB88-vdW is close kin to rev-vdW-DF2, so their agreement shows little, and RPBE has no dispersion, so it binds large fragments too weakly. A star marks what is adsorbed. Each fragment is alone in its cell on a clean face, where a film that grows is crowded and rough. Energies are electronic, with no zero-point energy unless they say so. The slab is Ti54Si36, with its lowest 48 atoms held, in a cell of 1.44 nm² by 25 Å, with a dipole correction. Its k-mesh is 2×2 shifted for structures and 3×3 shifted for energies, which are extrapolated from a Gaussian smearing of 0.2 eV. Each energy had a search for lower electronic states. rev-vdW-DF2's also tested for a magnet, and the other methods have spin only where it found one. Wavenumbers are with the slab held still, so by the reduced mass the stretch of a bond to one of its atoms is too low, by up to about half where that atom is much the lighter. Reactants and products are each at their lowest found, and apart, from runs that aren't among those timed here. Atoms count as bonded within 1.22 times the sum of their covalent radii plus 0.1 Å, and hollows of different stacking aren't told apart.", "search": "The learned potential PET-MAD began 18 scans and 40 guesses with the bonds half made, and refined the lowest, which it also tried at 24 other places. Another learned potential climbed from 32 copies of the lowest tops. DFT tried 3 of the lowest paths, and a lower one may exist. Moves between sites and conformers are taken to be faster than the step. One calculator jumped between all these structures, which is the likely cause of any warning on its trajectory's energy.", "known_errors": ["Against 15 barriers of small molecules on Ru, Rh, Ir and NiAl, derived from measurements (three are those of functionals that match molecular beams, one of them RPBE), the mean absolute error was 0.41 eV (46% of the mean size) in rev-vdW-DF2, 0.50 (55%) in r²SCAN+rVV10, 0.35 (39%) in optB88-vdW and 0.16 (18%) in RPBE. On average rev-vdW-DF2 put the 7 from the gas 0.56 eV (77%) too low, the 5 splittings on the surface 0.29 eV (31%) too low and the 3 recombinations 0.28 eV (22%) too high. In rev-vdW-DF2, 29 differences between them of over 0.2 eV (0.87 on average) were 58% off, and 86% had the right sign. So rev-vdW-DF2 missed our pass mark (0.2 eV and 25%, with differences under 50% off and 85% right in sign). RPBE met it. Trends between faces are barely tested. No measured case had a halogen, a precursor or a large ligand, or was on Mo or a silicide.", "A random 162 steps were searched again on PET-MAD alone, about three times as hard and from another seed. In rev-vdW-DF2 its top was over 0.1 eV lower (about 14% of a typical barrier) in 24, and that much higher in 11. Only 10 of the lower ones were converged saddles that lead to the products, and those were at most 0.5 eV lower.", "As a test of the program alone, VASP made r²SCAN+rVV10 single points on the same structures for 1099 steps of smaller fragments without spin. Its barriers differed from our DFT code's by a mean 0.004 eV (0.6% of their mean size), and by at most 0.03."], "outcome": "The top is a saddle that was converged on DFT's forces, with a negative curvature along its mode. DFT relaxations from its two sides gave the structures before and after it. Those could stop at 0.05 eV/Å, so either may be a shelf and no true minimum.", "top_above_the_reactants_eV": {"rev-vdW-DF2": 1.38, "r²SCAN+rVV10": 1.6, "optB88-vdW": 1.35, "RPBE": 1.33, "range": "0.27 eV, 19% of their mean size (0.25 eV without RPBE)"}, "reaction_energy_eV": {"rev-vdW-DF2": -0.24, "r²SCAN+rVV10": -0.19, "optB88-vdW": -0.18, "RPBE": 0.01, "range": "0.25 eV, 161% of their mean size (0.06 eV without RPBE)", "signs": "too near zero to tell"}, "rates": {"about": "By transition-state theory, at kT/h over the highest in free energy of the top and the two sides, with no tunnelling, diffusion or count of equivalent paths. Where two fragments meet, a constant is per site, and is to be multiplied by both coverages. The adsorbate's atoms vibrate harmonically on a rigid slab, with imaginary modes and those under 50 cm⁻¹ raised to that, which understates the entropy of what is loosely bound.", "°C": [200, 300, 400], "forward": {"rev-vdW-DF2_zero_point_change_to_the_top_eV": -0.08, "rev-vdW-DF2_prefactor_over_the_top_at_300_°C_per_s": "5.6e+13", "log10_rate_constant_per_s": {"rev-vdW-DF2": [-0.2, 2.3, 4.1], "r²SCAN+rVV10": [-2.5, 0.4, 2.4], "optB88-vdW": [0.1, 2.6, 4.3], "RPBE": [0.4, 2.8, 4.5], "range": [2.9, 2.4, 2.1], "range_without_RPBE": [2.6, 2.2, 1.9]}}, "backward": {"rev-vdW-DF2_zero_point_change_to_the_top_eV": -0.01, "rev-vdW-DF2_prefactor_over_the_top_at_300_°C_per_s": "8.0e+13", "log10_rate_constant_per_s": {"rev-vdW-DF2": [-3.4, -0.3, 1.8], "r²SCAN+rVV10": [-5.2, -1.8, 0.6], "optB88-vdW": [-2.4, 0.5, 2.6], "RPBE": [-0.2, 2.3, 4.1], "range": [5.0, 4.1, 3.5], "range_without_RPBE": [2.8, 2.3, 2.0]}}}, "in_rev-vdW-DF2": {"apart": {"SiCl2N(CH3)2*": "N to 1 Ti; Si to 3 Ti; Cl to 1 Ti (×2)", "N(CH3)2*": "C to 1 Ti (×2); H to 1 Ti (×2); N to 3 Ti", "SiCl2*": "Cl to 1 Ti (×2); Si to 3 Ti"}, "along_the_path": {"before": {"eV_against_the_top_on_the_structures_mesh": -1.37, "parting_N5–Si10_Å": 1.79, "bonded": "N to 1 Ti; Si to 3 Ti; Cl to 1 Ti (×2)"}, "top": {"eV_against_the_top_on_the_structures_mesh": 0.0, "parting_N5–Si10_Å": 3.04, "bonded": "N to 1 Ti; Si to 3 Ti; Cl to 1 Ti (×2)"}, "after": {"eV_against_the_top_on_the_structures_mesh": -0.49, "parting_N5–Si10_Å": 3.29, "bonded": "N to 1 Si and 1 Ti; Si to 3 Ti; Cl to 1 Ti (×2)"}}, "at_the_top": {"bonds_to_the_slab_Å": {"N5–Ti(s)": [1.98], "Si10–Ti(s)": [2.45, 2.57, 2.57], "Cl11–Ti(s)": [2.65], "Cl12–Ti(s)": [2.65]}, "own_bonds_Å": {"C1–N5": 1.46, "N5–C6": 1.46, "Si10–Cl11": 2.18, "Si10–Cl12": 2.18}, "bader_charge_e": -1.24, "bader_charges_e": {"C1": 0.32, "N5": -1.07, "C6": 0.32, "Si10": 0.57, "Cl11": -0.72, "Cl12": -0.72}, "work_function_eV": {"clean": 4.54, "with_it": 4.35}, "d_band_centre_of_the_bonded_atoms_when_clean_eV": 0.95, "moment_of_the_cell_μB": {"clean": 2.07, "with_it": 0.87}, "largest_move_of_a_slab_atom_Å": 0.52, "wavenumbers_cm-1": "83i 66 83 85 95 100 125 144 165 168 189 200 233 266 324 401 407 496 916 1013 1038 1091 1115 1206 1370 1391 1408 1414 1427 1435 2869 2872 2920 2922 3028 3029", "structure_Å": "C1 0.00 0.00 2.79; H2 -0.49 -0.32 3.73; H3 0.28 -0.89 2.21; H4 0.92 0.55 3.06; N5 -0.90 0.86 2.03; C6 -1.20 2.06 2.80; H7 -0.27 2.60 3.05; H8 -1.71 1.79 3.74; H9 -1.85 2.74 2.22; Si10 -3.51 -0.64 1.62; Cl11 -3.57 -2.63 2.52; Cl12 -5.26 0.30 2.51; Ti(s) -1.72 0.39 0.29; Ti(s) -3.53 -2.53 -0.13; Ti(s) -5.15 0.28 -0.13"}}, "doubts": ["Some of these results are doubtful; see the notes after them."], "notes_on_the_results": {"doubts": ["SiCl2N(CH3)2* has no spin in r²SCAN+rVV10, which would make the slab a stronger magnet. Its energy includes rev-vdW-DF2's change with spin less the clean slab's, of -0.01 eV.", "SiCl2N(CH3)2* had the program's warning on its electronic state: unconfirmed state.", "N(CH3)2* has no spin in r²SCAN+rVV10, which would make the slab a stronger magnet. Its energy includes rev-vdW-DF2's change with spin less the clean slab's, of -0.04 eV.", "N(CH3)2* had the program's warning on its electronic state: unconfirmed state.", "SiCl2* has no spin in r²SCAN+rVV10, which would make the slab a stronger magnet. Its energy includes rev-vdW-DF2's change with spin less the clean slab's, of -0.01 eV.", "SiCl2* had the program's warning on its electronic state: unconfirmed state.", "The top has no spin in r²SCAN+rVV10, which would make the slab a stronger magnet. Its energy includes rev-vdW-DF2's change with spin less the clean slab's, of 0.00 eV.", "The top had the program's warning on its electronic state: unconfirmed state."]}, "run_times": ["a search for a fragment's poses with the learned potential PET-MAD (102 atoms): 732 s on 16 vCPUs (AMD EPYC).", "a search for a step's saddles with the learned potential PET-MAD (102 atoms): 942 s on 16 vCPUs (Intel Xeon).", "rev-vdW-DF2 search for a saddle and its ends in our DFT code, with the learned potential PET-MAD choosing the steps, 2 runs (102 atoms): 1,300 to 2,803 s each on 16 vCPUs (AMD EPYC).", "rev-vdW-DF2 relaxation of a slab in our DFT code (90 atoms): 360 s on 16 vCPUs (AMD EPYC).", "rev-vdW-DF2 single point on a slab in our DFT code, with a search for lower electronic states, 4 runs (90 to 102 atoms): 38 to 9,352 s each on 16 vCPUs (AMD EPYC, Intel Xeon).", "r²SCAN+rVV10 single point on a slab in our DFT code, with a search for lower electronic states, 2 runs (90 to 102 atoms): 240 to 334 s each on 16 vCPUs (AMD EPYC, Intel Xeon).", "optB88-vdW single point on a slab in our DFT code, with a search for lower electronic states (90 atoms): 889 s on 16 vCPUs (AMD EPYC).", "RPBE single point on a slab in our DFT code, with a search for lower electronic states (90 atoms): 1,175 s on 16 vCPUs (AMD EPYC).", "searches for saddles and their ends with a learned potential, and not DFT (102 atoms): 40 s on one shared H100.", "rev-vdW-DF2 single point on a slab in our DFT code, with a search for lower electronic states (102 atoms): 759 s on 32 vCPUs (AMD EPYC).", "optB88-vdW single point on a slab in our DFT code, with a search for lower electronic states (102 atoms): 1,481 s on 32 vCPUs (AMD EPYC).", "RPBE single point on a slab in our DFT code, with a search for lower electronic states (102 atoms): 634 s on 32 vCPUs (AMD EPYC).", "rev-vdW-DF2 force constants of an adsorbate by finite differences in our DFT code, 2 runs (102 atoms): 2,072 to 2,420 s each on 16 vCPUs (AMD EPYC, Intel Xeon)."]}